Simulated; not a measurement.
{"formula": "Y3Pd12Bi", "space_group": "P4/mmm", "property": "orbital make-up of the electronic states", "method": {"name": "r²SCAN, with Löwdin's projections of the states", "program": "our DFT code", "known_error": "In our tests on 61 crystals, our DFT code and VASP agreed within 0.05 eV on a centre and 1 point on a share nine times in ten, but another choice of orbitals often changes a share by 10 to 60% of itself, and typically moves a centre by 0.1 eV, or by 0.3 for an early metal's d and 0.7 for a metal's p."}, "notes": ["Our DFT code projects the states on free atoms' orbitals, made orthogonal by Löwdin's method, and our own script averages over energy, so counts and shares are approximate.", "A shell's centre is the mean energy of the middle 80% of its filled states, over all its element's atoms, and its marks are the means around their 10% and 90% points. Its count includes its share of the bonds, so a formally empty shell has one too.", "Energies are from the Fermi level, and states are counted down to −12 eV, or −17 for Y 4d, Bi 6s and Bi 6p. A shell may have gaps between its marks, so its centre is a mean and needn't be a level. Weight in a distant band can pull a mark far out, and the centre too.", "Densities of states are of both spins, and are converged to about 5%, except beside narrow peaks and in dips. Those at the Fermi level are averaged over about 0.1 eV, so beside a steep edge they take in its tail.", "The rest of the states lies in shells that aren't named, such as most elements' outer s, or in no orbital, as between the atoms. Most metals' empty p shells aren't projected on, so their neighbours' counts and shares take in part of that weight.", "The d shell of Y is wide enough to take in part of the neighbours' states, so its weight in the filled states and at the Fermi level can be too high.", "These states are calculated without spin–orbit coupling, which would split Bi 6p."], "values": {"filled_shells": {"Y 4d": {"electrons_per_atom": 2.0, "centre_eV": -2.82, "lower_mark_eV": -4.4, "upper_mark_eV": -0.7}, "Pd 4d": {"electrons_per_atom": 9.3, "centre_eV": -2.67, "lower_mark_eV": -4.2, "upper_mark_eV": -1.1}, "Bi 6s": {"electrons_per_atom": 1.7, "centre_eV": -11.36, "lower_mark_eV": -12.6, "upper_mark_eV": -2.4}, "Bi 6p": {"electrons_per_atom": 2.9, "centre_eV": -4.67, "lower_mark_eV": -6.1, "upper_mark_eV": -1.2}}, "states_at_the_fermi_level_per_eV_per_atom": 0.28, "mean_states_per_eV_per_atom_in_ranges_from_the_fermi_level": {"−1.5 to 0 eV": 0.91, "−0.3 to 0 eV": 0.36, "0 to 0.3 eV": 0.26, "0 to 1.5 eV": 0.26}, "shares_at_the_fermi_level_percent": {"Pd 4d": 32, "Y 4d": 20, "Bi 6p": 12, "Bi 6s": 1, "the rest": 35}, "states_at_the_fermi_level_per_eV_per_atom_of_its_element": {"Y 4d": 0.3, "Pd 4d": 0.12, "Bi 6s": 0.028, "Bi 6p": 0.54}}, "structure": {"cell": {"a": 4.099, "c": 16.347}, "sites": [["Y", "1a", 0, 0, 0], ["Y", "2g", 0, 0, 0.2478], ["Pd", "1c", 0.5, 0.5, 0], ["Pd", "1d", 0.5, 0.5, 0.5], ["Pd", "2h", 0.5, 0.5, 0.253], ["Pd", "4i", 0, 0.5, 0.1252], ["Pd", "4i", 0, 0.5, 0.3761], ["Bi", "1b", 0, 0, 0.5]], "relaxed_in": "r²SCAN", "starting_structure": "a calculated one from the Alexandria database"}, "ground_state": {"method": "r²SCAN", "program": "our DFT code", "energy_above_hull_meV_per_atom": 1, "magnetic_order": "none"}, "notes_on_the_results": {"notes": ["Within 1.5 eV of the Fermi level the density of states, per eV and atom and averaged over about 0.1 eV, is highest (1.76) at the lower end of that range. Within 1.5 eV of the Fermi level it is lowest (0.15) at the upper end of that range."]}, "run_times": {"this_property": ["Our DFT code, r²SCAN single point with density of states (16 atoms, 243 k-points, 1,024-point k-mesh for the density of states): 35 s on 16 vCPUs (AMD EPYC)."]}}